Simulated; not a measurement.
{"formula": "CsCaAsO4", "space_group": "P2_1/m", "property": "relaxed structure and formation energy", "method": {"name": "r²SCAN", "program": "dft", "known_error": "On oxides and halides in our tests, it missed measured formation enthalpies by 0.07 eV per atom and volumes by 1% on average. Its competing phases and elements may have used any of our builds. Put on one zero, their energies agreed within 0.13 meV per atom in nine of ten, but about one magnetic run in fifty ended in another state."}, "notes": ["A learned potential took the relaxation's first steps, and DFT finished it. No distortion of lower symmetry was looked for, except any that an order of spins or orbitals brings, so the crystal may be unstable against one.", "The hull is built from a list of measured and predicted phases of these elements, in the same method. Most of those were relaxed by a learned potential and then loosely by DFT, which in a few left the potential's cell as it was.", "A label such as O1 counts that element's sites, in the structure's order.", "The formation energy is relative to bcc Cs, fcc Ca, black As (not its usual form) and O₂ molecules.", "Our list of phases has no other structure of this formula, so none was compared.", "The gap in r²SCAN is typically 20 to 30% too narrow, by our tests."], "structure": {"cell": {"a": 5.805, "b": 5.942, "c": 7.921, "beta": 107.54}, "sites": [["Cs", "2e", 0.2055, 0.25, 0.4351], ["Ca", "2e", 0.2891, 0.25, 0.9604], ["As", "2e", 0.7455, 0.25, 0.8491], ["O", "2e", 0.9148, 0.25, 0.709], ["O", "2e", 0.9405, 0.25, 0.056], ["O", "4f", 0.4467, 0.5271, 0.176]], "relaxed_in": "r²SCAN", "before_relaxation": {"source": "a calculated one from the Alexandria database", "space_group": "P2_1/m", "cell": {"a": 5.898, "b": 6.078, "c": 8, "beta": 107.15}, "sites": [["Cs", "2e", 0.2032, 0.25, 0.4327], ["Ca", "2e", 0.2935, 0.25, 0.9617], ["As", "2e", 0.7511, 0.25, 0.849], ["O", "2e", 0.922, 0.25, 0.7078], ["O", "2e", 0.9477, 0.25, 0.0566], ["O", "4f", 0.4422, 0.5287, 0.174]]}}, "values": {"formation_energy_eV_per_atom": -2.251, "energy_above_hull_meV_per_atom": 1, "cohesive_energy_eV_per_atom": 4.68, "band_gap_eV": 4.73, "gap_is_direct": true, "least_direct_gap_eV": 4.73, "density_g_per_cm3": 3.98, "volume_Å3_per_atom": 18.61, "magnetic_order": "none", "dimensions_of_bonding": 3, "is_polar": false, "nearest_neighbours_Å": {"As–O": 1.69, "Ca–O": 2.35, "Cs–O": 2.93}, "neighbours": {"Cs": "8 O at 2.93 to 3.40 Å [1 more O at 4.03 Å]", "Ca": "6 O at 2.35 to 2.50 Å [distorted CaO₆ trigonal prism; 2 more O at 3.24 Å]", "As": "4 O (2 at 1.69 and 2 at 1.70 Å) [AsO₄ tetrahedron, angles 102 to 114°]", "O1": "1 As at 1.69 Å, 1 Ca at 2.47 Å and 3 Cs (1 at 3.12 and 2 at 3.18 Å)", "O2": "1 As at 1.69 Å, 1 Ca at 2.36 Å and 1 Cs at 2.93 Å", "O3": "1 As at 1.70 Å, 2 Ca at 2.35 and 2.50 Å and 2 Cs at 3.26 and 3.40 Å"}, "shortest_distances_of_other_pairs_Å": {"Ca–Ca": 3.78, "Cs–As": 3.79, "Cs–Ca": 3.93}, "lowest_mixture_of_other_formulas": [{"formula": "Ca3(AsO4)2", "space_group": "R3", "share_of_atoms": 0.619, "formation_energy_eV_per_atom": -2.496, "structure_is_from": "the Materials Project"}, {"formula": "Cs3AsO4", "space_group": "Pnma", "share_of_atoms": 0.381, "formation_energy_eV_per_atom": -1.858, "structure_is_from": "the Materials Project"}], "energy_above_that_mixture_meV_per_atom": 1}, "notes_on_the_results": {"notes": ["Through its 6 O, Ca shares edges with 2 Ca and 2 As, and corners with 2 As. Through its 4 O, As shares edges with 2 Ca, and corners with 2 Ca. That count leaves out Cs.", "The relaxed crystal is itself among the listed phases, one from Alexandria.", "No moments survive from a start with parallel spins.", "The band gap is direct, at Γ."]}, "run_times": {"relaxation_and_ground_state": ["The learned potential PET-MAD, first guess at the structure, which DFT may not use (14 atoms): 11 s on 4 vCPUs (Intel Xeon).", "r²SCAN single point, 2 runs (14 atoms): 20 s (36 k-points, spin-polarised) and 26 s (160 k-points) on 4 vCPUs (Intel Xeon).", "r²SCAN relaxation (14 atoms, 36 k-points, 5 steps): 9 s on 4 vCPUs (AMD EPYC 9R45).", "r²SCAN single point with band energies, 2 runs (14 atoms, 36 k-points): 7 s (bands at 5 k-points) and 63 s (bands at 99 k-points) on 4 vCPUs (Intel Xeon).", "Together these used 9.1 vCPU-minutes."]}}